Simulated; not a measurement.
{"formula": "LaYPdAg", "space_group": "Amm2", "property": "relaxed structure and formation energy", "method": {"name": "r²SCAN", "program": "dft", "known_error": "On alloys and other crystals with few anions or none in our tests, it missed measured formation enthalpies by 0.05 eV per atom and volumes by 1.5% on average. Its competing phases and elements may have used any of our builds. Put on one zero, their energies agreed within 0.13 meV per atom in nine of ten, but about one magnetic run in fifty ended in another state."}, "notes": ["A learned potential took the relaxation's first steps, and DFT finished it. No distortion of lower symmetry was looked for, except any that an order of spins or orbitals brings, so the crystal may be unstable against one.", "The hull is built from a list of measured and predicted phases of these elements, in the same method. Most of those were relaxed by a learned potential and then loosely by DFT, which in a few left the potential's cell as it was.", "In our tests the cohesive energies of 22 transition metals missed by 0.4 eV per atom on average, and a compound carries its elements' errors in proportion.", "The states at the Fermi level are averaged over about 0.1 eV.", "Our list of phases has no other structure of this formula, so none was compared."], "values": {"formation_energy_eV_per_atom": -0.55, "energy_above_hull_meV_per_atom": 44, "cohesive_energy_eV_per_atom": 4.31, "band_gap_eV": 0.0, "states_at_fermi_level_per_eV_per_atom": 0.68, "unenhanced_sommerfeld_coefficient_mJ_per_K2_per_mol_of_atoms": 1.61, "density_g_per_cm3": 7.25, "volume_Å3_per_atom": 25.33, "magnetic_order": "none", "dimensions_of_bonding": 3, "is_polar": true, "nearest_neighbours_Å": {"La–Pd": 2.95, "Pd–Ag": 2.97, "Y–Ag": 3.01}, "neighbours": {"La": "3 Pd (1 at 2.95 and 2 at 3.11 Å), 4 Ag at 3.18 Å, 6 Y (2 at 3.83 and 4 at 3.92 Å) and 2 La at 3.91 Å", "Y": "3 Ag (2 at 3.01 and 1 at 3.08 Å), 4 Pd at 3.15 Å and 6 La (2 at 3.83 and 4 at 3.92 Å)", "Pd": "3 La (1 at 2.95 and 2 at 3.11 Å), 2 Ag at 2.97 Å and 4 Y at 3.15 Å", "Ag": "2 Pd at 2.97 Å, 3 Y (2 at 3.01 and 1 at 3.08 Å) and 4 La at 3.18 Å"}, "shortest_distances_of_other_pairs_Å": {"Y–Y": 3.91, "Pd–Pd": 3.91, "Ag–Ag": 3.91}, "lowest_mixture_of_other_formulas": [{"formula": "LaAg", "space_group": "Pnma", "share_of_atoms": 0.5, "formation_energy_eV_per_atom": -0.268, "structure_is_by_analogy": true}, {"formula": "YPd", "space_group": "Cmcm", "share_of_atoms": 0.5, "formation_energy_eV_per_atom": -0.921, "structure_is_from": "the Materials Project"}], "energy_above_that_mixture_meV_per_atom": 44}, "structure": {"cell": {"a": 4.825, "b": 3.91, "c": 10.739}, "sites": [["La", "2a", 0, 0, 0], ["Y", "2b", 0.5, 0, 0.2768], ["Pd", "2a", 0, 0, 0.7251], ["Ag", "2b", 0.5, 0, 0.5634]], "relaxed_in": "r²SCAN", "before_relaxation": {"source": "a calculated one from the Alexandria database", "space_group": "Amm2", "cell": {"a": 4.859, "b": 3.878, "c": 10.861}, "sites": [["La", "2a", 0, 0, 0], ["Y", "2b", 0.5, 0, 0.2776], ["Pd", "2a", 0, 0, 0.7259], ["Ag", "2b", 0.5, 0, 0.5621]]}}, "notes_on_the_results": {"notes": ["The formation energy is relative to double hcp La, hcp Y (ferromagnetic in r²SCAN, unlike the real metal; the moments lower that metal by about 40 meV per Y atom), fcc Pd (ferromagnetic in r²SCAN, unlike the real metal; the moments lower that metal by about 10 meV per Pd atom) and fcc Ag.", "No lower state came from starting with parallel spins."]}, "run_times": {"relaxation_and_ground_state": ["The learned potential PET-MAD, first guess at the structure, which DFT may not use (4 atoms): 16 s on 4 vCPUs (AMD EPYC).", "r²SCAN single point, 4 runs (4 atoms): from 8 s (320 k-points, light settings) to 18 s (320 k-points, spin-polarised, light settings) on 4 vCPUs (AMD EPYC), summing to 57 s.", "r²SCAN relaxation (4 atoms, 420 k-points, 5 steps): 24 s on 4 vCPUs (AMD EPYC).", "r²SCAN relaxation (4 atoms, 2,058 k-points, 6 steps): 27 s on 16 vCPUs (AMD EPYC).", "r²SCAN single point with band energies (4 atoms, 480 k-points, bands at 351 k-points): 27 s on 4 vCPUs (AMD EPYC).", "Together these used 15 vCPU-minutes."]}}